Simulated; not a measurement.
{"material": "Bi₂Te₃ on MoSi₂N₄", "family": "stacked monolayers of unlike semiconductors", "design": {"first": "MoSi2N4", "second": "Bi2Te3"}, "what": "The band offsets of one monolayer on another. The barrier for an electron is the second sheet's conduction edge less the first's, and for a hole the first's valence edge less the second's. Where a sheet's two faces are of different elements, the one named last faces the other sheet. A polar sheet's free structure may be given either way up. No sheet's stability was tested. Structures are Cartesian, in Å.", "method": "The programs are VASP 6.6.1 (our patched build r9) and our DFT code, both without spin polarisation. Each free sheet is relaxed in r²SCAN+rVV10 in VASP, within its structure type, after a rough relaxation in PBEsol. Its band edges against the vacuum are from HSE06 in VASP, plus a shift by spin–orbit coupling. Its r²SCAN edges, which are given for comparison, are also VASP's, without the coupling. For MoSi₂N₄, the spin–orbit shift is from r²SCAN in VASP. For Bi₂Te₃, the spin–orbit shift is the difference between HSE06's bands with and without the coupling, in our DFT code. That sheet's bands are then interpolated onto a finer k-mesh, with the help of r²SCAN's bands with the coupling, also from our DFT code. A slightly strained common cell gives the spacing, the binding and the dipole that joining makes, which is added to the offsets. The stack is relaxed in r²SCAN+rVV10 in VASP, with no dipole correction. Its binding and dipole are from single points in r²SCAN+rVV10 in our DFT code, with a dipole correction and without spin–orbit coupling. The common cell stands for a twisted or incommensurate stack, on which the spacing and binding depend. The sheets' mixing of states and screening of each other are left out, as are excitons, and an alloy is one ordered cell. The check against measurements used only VASP, with spin–orbit shifts from r²SCAN, so the steps in our DFT code are untested against measurement.", "check_against_measurements": {"summary": "No barrier for electrons was scored against a measurement in this family. Five between dichalcogenides of Mo, W or Pt were missed by 0.07 eV on average (Baranowski 2017, Li 2021, Catanzaro 2023, Zhao 2024, Zhang 2025). The one that was found for another sheet, from MoS₂ into BN, is converted from two measurements for holes that disagree (Xing 2020, Huberich 2026), and the calculation is 1.3 eV under their mean. The barrier for holes failed its check, mostly through doubtful measurements that it missed by up to 2.8 eV, as from WSe₂ into SnS₂ (Zribi 2019). It was 0.4 to 0.5 eV too small into BN from three dichalcogenides (Ulstrup 2019, Sushko 2020, Magorrian 2022), and 0.4 too large from MoSe₂ into PbI₂ (Xiao 2020). From WS₂ into GaS it is 0.97 eV, against 0.58 for stoichiometric GaS and 0.92 for a sulphur-poor film (Lu 2021). The least change below is a guess from those misses. No binding energy was checked.", "properties": {"barrier for electrons": {"bar": "unchecked", "least_change_taken_as_resolved": "0.6 eV"}}, "failed": {"barrier for holes": "an error in a change of 1.12 eV, against a bar of 0.35 and 1.07 for predicting no change, mostly through three doubtful measurements among nine"}}, "caution": "Some of these results are doubtful; see the notes after them.", "first": {"name": "MoSi2N4", "formula": "MoSi2N4", "structure_type": "seven planes, like MoSi₂N₄", "edges_against_the_facing_vacuum_eV": {"r2SCAN": {"valence": -5.444, "conduction": -3.516}, "HSE06": {"valence": -5.892, "conduction": -3.493}, "HSE06_with_spin_orbit_shift": {"valence": -5.893, "conduction": -3.497}}, "edges_in_this_cell's_zone": ["Γ", "K"], "gap_eV": 2.396, "least_direct_gap_eV": 2.538, "vacuum_rise_from_far_to_facing_side_eV": -0.0, "before_relaxing": {"symbols": ["N", "Si", "N", "Mo", "N", "Si", "N"], "cell": [[2.9484, 0.0, 0.0], [-1.4742, 2.553389, 0.0], [0.0, 0.0, 21.283563]], "positions": [[1.4742, 0.85113, 7.0], [0.0, 1.70226, 7.643982], [0.0, 1.70226, 9.463982], [0.0, 0.0, 10.641782], [0.0, 1.70226, 11.819581], [0.0, 1.70226, 13.639581], [1.4742, 0.85113, 14.283563]]}, "relaxed": {"symbols": ["N", "Si", "N", "Mo", "N", "Si", "N"], "cell": [[2.891217, 0.0, 0.0], [-1.445609, 2.503867, 0.0], [0.0, 0.0, 20.957404]], "positions": [[1.445609, 0.834622, 7.0], [0.0, 1.669245, 7.495911], [0.0, 1.669245, 9.231317], [0.0, -0.0, 10.478702], [0.0, 1.669245, 11.726088], [0.0, 1.669245, 13.461494], [1.445609, 0.834622, 13.957404]]}}, "second": {"name": "Bi2Te3", "formula": "Bi2Te3", "structure_type": "five planes, like Bi₂Te₃", "edges_against_the_facing_vacuum_eV": {"r2SCAN": {"valence": -5.629, "conduction": -4.309}, "HSE06": {"valence": -5.79, "conduction": -4.307}, "HSE06_with_spin_orbit_shift": {"valence": -5.586, "conduction": -5.146}}, "edges_in_this_cell's_zone": ["0.28 Å⁻¹ from Γ", "Γ"], "gap_eV": 0.439, "least_direct_gap_eV": 0.609, "vacuum_rise_from_far_to_facing_side_eV": -0.0, "before_relaxing": {"symbols": ["Te", "Bi", "Te", "Bi", "Te"], "cell": [[4.5, 0.0, 0.0], [-2.25, 3.897114, 0.0], [0.0, 0.0, 20.0]], "positions": [[0.0, 0.0, 7.0], [0.0, 2.598076, 8.5], [2.25, 1.299038, 10.0], [0.0, 0.0, 11.5], [0.0, 2.598076, 13.0]]}, "relaxed": {"symbols": ["Te", "Bi", "Te", "Bi", "Te"], "cell": [[4.37051, 0.0, 0.0], [-2.185255, 3.784972, 0.0], [0.0, 0.0, 21.554565]], "positions": [[0.0, 0.0, 7.0], [-0.0, 2.523315, 8.7212], [2.185255, 1.261657, 10.777283], [-0.0, 0.0, 12.833365], [0.0, 2.523315, 14.554565]]}}, "alignment": "type I, with both carriers lowest in Bi₂Te₃", "barriers_from_first_into_second_eV": {"electron": -1.512, "hole": -0.445}, "stack": {"principal_strains": [[-0.0052, -0.0052], [0.0053, 0.0053]], "spacing_A": 3.531, "rigid_binding_meV_per_A2": 14.98, "rise_of_second_sheet_by_the_dipole_eV": 0.137, "before_relaxing": {"symbols": ["N", "Si", "N", "Mo", "N", "Si", "N", "N", "Si", "N", "Mo", "N", "Si", "N", "N", "Si", "N", "Mo", "N", "Si", "N", "N", "Si", "N", "Mo", "N", "Si", "N", "N", "Si", "N", "Mo", "N", "Si", "N", "N", "Si", "N", "Mo", "N", "Si", "N", "N", "Si", "N", "Mo", "N", "Si", "N", "Te", "Bi", "Te", "Bi", "Te", "Te", "Bi", "Te", "Bi", "Te", "Te", "Bi", "Te", "Bi", "Te"], "cell": [[7.609796, 0.0, 0.0], [-3.804898, 6.590277, 0.0], [0.0, 0.0, 31.796969]], "positions": [[3.804898, 2.19676, 7.0], [3.261341, 0.627646, 7.495911], [3.261341, 0.627646, 9.231317], [4.892012, 0.941468, 10.478702], [3.261341, 0.627646, 11.726088], [3.261341, 0.627646, 13.461494], [3.804898, 2.19676, 13.957404], [3.261341, 5.021164, 7.0], [2.717784, 3.45205, 7.495911], [2.717784, 3.45205, 9.231317], [4.348455, 3.765873, 10.478702], [2.717784, 3.45205, 11.726088], [2.717784, 3.45205, 13.461494], [3.261341, 5.021164, 13.957404], [1.087114, 3.138228, 7.0], [0.543556, 1.569114, 7.495911], [0.543556, 1.569114, 9.231317], [2.174227, 1.882936, 10.478702], [0.543556, 1.569114, 11.726088], [0.543556, 1.569114, 13.461494], [1.087114, 3.138228, 13.957404], [6.522683, 1.255292, 7.0], [2.174227, 6.276455, 7.495911], [2.174227, 6.276455, 9.231317], [0.0, 0.0, 10.478702], [2.174227, 6.276455, 11.726088], [2.174227, 6.276455, 13.461494], [6.522683, 1.255292, 13.957404], [0.543557, 5.962633, 7.0], [-0.0, 4.393518, 7.495911], [-0.0, 4.393518, 9.231317], [1.630671, 4.707341, 10.478702], [-0.0, 4.393518, 11.726088], [-0.0, 4.393518, 13.461494], [0.543557, 5.962633, 13.957404], [-1.63067, 4.079696, 7.0], [5.435568, 2.510582, 7.495911], [5.435568, 2.510582, 9.231317], [-0.543557, 2.824405, 10.478702], [5.435568, 2.510582, 11.726088], [5.435568, 2.510582, 13.461494], [-1.63067, 4.079696, 13.957404], [1.630671, 0.313823, 7.0], [-2.717785, 5.334987, 7.495911], [-2.717785, 5.334987, 9.231317], [-1.087114, 5.648809, 10.478702], [-2.717785, 5.334987, 11.726088], [-2.717785, 5.334987, 13.461494], [1.630671, 0.313823, 13.957404], [4.114898, 2.366759, 24.796969], [2.846599, 0.17, 23.075769], [1.5783, 2.366759, 21.019686], [4.114898, 2.366759, 18.963604], [2.846599, 0.17, 17.242404], [0.31, 4.563518, 24.796969], [-0.9583, 2.366759, 23.075769], [-2.226599, 4.563518, 21.019686], [0.31, 4.563518, 18.963604], [-0.9583, 2.366759, 17.242404], [0.31, 0.17, 24.796969], [2.846599, 4.563518, 23.075769], [5.383198, 0.17, 21.019686], [0.31, 0.17, 18.963604], [2.846599, 4.563518, 17.242404]]}, "relaxed": {"symbols": ["N", "Si", "N", "Mo", "N", "Si", "N", "N", "Si", "N", "Mo", "N", "Si", "N", "N", "Si", "N", "Mo", "N", "Si", "N", "N", "Si", "N", "Mo", "N", "Si", "N", "N", "Si", "N", "Mo", "N", "Si", "N", "N", "Si", "N", "Mo", "N", "Si", "N", "N", "Si", "N", "Mo", "N", "Si", "N", "Te", "Bi", "Te", "Bi", "Te", "Te", "Bi", "Te", "Bi", "Te", "Te", "Bi", "Te", "Bi", "Te"], "cell": [[7.609796, 0.0, 0.0], [-3.804898, 6.590277, 0.0], [0.0, 0.0, 32.039819]], "positions": [[3.804871, 2.196711, 7.000151], [3.261082, 0.627468, 7.500826], [3.261383, 0.627341, 9.23417], [4.892034, 0.941608, 10.484719], [3.261624, 0.627412, 11.735999], [3.261392, 0.627407, 13.469534], [3.805038, 2.197089, 13.969558], [3.261236, 5.021468, 7.0], [2.717763, 3.452323, 7.500777], [2.717514, 3.452178, 9.234079], [4.348351, 3.765878, 10.484626], [2.717369, 3.45177, 11.735156], [2.717673, 3.452055, 13.468124], [3.262097, 5.022137, 13.961032], [1.087103, 3.138097, 7.000331], [0.543675, 1.56894, 7.50104], [0.543556, 1.568588, 9.234203], [2.174306, 1.882771, 10.484774], [0.543412, 1.569267, 11.734564], [0.543135, 1.569301, 13.46712], [1.086964, 3.138005, 13.96811], [6.523026, 1.25516, 7.000003], [2.174313, 6.276642, 7.501008], [2.174697, 6.276712, 9.234166], [1e-05, 7.5e-05, 10.484606], [2.174181, 6.27648, 11.733676], [2.174192, 6.276254, 13.465653], [6.522499, 1.253972, 13.96456], [0.543627, 5.962661, 7.000377], [-2.6e-05, 4.393499, 7.500599], [-2.1e-05, 4.393511, 9.234026], [1.630598, 4.707307, 10.484547], [-9.2e-05, 4.393363, 11.73523], [0.000106, 4.393378, 13.468402], [0.544646, 5.961919, 13.966865], [-1.630787, 4.079717, 7.000171], [5.435825, 2.510434, 7.500737], [5.43583, 2.510738, 9.234069], [-0.543534, 2.824481, 10.48461], [5.435725, 2.511085, 11.735485], [5.435712, 2.510882, 13.468714], [-1.630873, 4.080686, 13.967354], [1.630386, 0.313542, 7.000236], [-2.718018, 5.33492, 7.501034], [-2.718241, 5.335258, 9.234166], [-1.086987, 5.648827, 10.484625], [-2.717519, 5.335174, 11.733782], [-2.717474, 5.335298, 13.465835], [1.629167, 0.313788, 13.96512], [4.114841, 2.366724, 25.039562], [2.846803, 0.169887, 23.327283], [1.578219, 2.366507, 21.267859], [4.114817, 2.366826, 19.210344], [2.847661, 0.169987, 17.496686], [0.309982, 4.56349, 25.039491], [-0.958565, 2.366681, 23.327242], [-2.227063, 4.563524, 21.268445], [0.310221, 4.563183, 19.209993], [-0.957382, 2.368408, 17.496489], [0.309938, 0.169963, 25.039819], [2.846617, 4.56366, 23.32708], [5.383659, 0.170209, 21.268493], [0.309938, 0.170367, 19.209537], [2.844906, 4.561824, 17.498236]]}}, "notes_on_the_results": {"warnings": ["One barrier is too near zero for this method to settle the type of alignment."]}, "run_times": ["HSE06 bands of a free sheet in our DFT code, on 12×12 k-points (5 atoms): 51 s on 16 vCPUs (AMD EPYC).", "HSE06 bands of a free sheet with spin–orbit coupling in our DFT code, on 12×12 k-points (5 atoms): 3,155 s on 16 vCPUs (Intel Xeon).", "r²SCAN bands of a free sheet with spin–orbit coupling in our DFT code, on 24×24 k-points (5 atoms): 75 s on 16 vCPUs (Intel Xeon).", "single point in r²SCAN+rVV10, in our DFT code, 3 runs (15 to 64 atoms): 27 to 35 s each on 8 vCPUs (AMD EPYC, Intel Xeon)."]}